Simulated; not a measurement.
{"formula": "Ca2Ni21B6", "space_group": "Fm-3m", "property": "dilute substitutional solute", "of": {"solute": "Cu"}, "method": {"name": "r²SCAN supercell, relaxed in a fixed cell and corrected for its strain", "program": "dft", "known_error": "In pure non-magnetic metals, plain r²SCAN missed 22 measured heats of solution by 0.13 eV on average and up to 0.5, 32 changes of volume by 0.6 Å³ and up to 3.8, with transition metals' the worst, and 18 bindings with a vacancy by 0.07 eV and up to 0.2, and all three heats at saturation were 0.3 to 0.7 eV too high; no compound was checked; no magnet was checked in this functional."}, "notes": ["An element's sites are numbered in the order in which the structure lists them."], "caution": "The crystal's structure or ground state is in some doubt; see the notes after the results.", "structure": {"cell": {"a": 10.561}, "sites": [["Ca", "8c", 0.25, 0.25, 0.25], ["Ni", "4a", 0, 0, 0], ["Ni", "32f", 0.3877, 0.3877, 0.3877], ["Ni", "48h", 0, 0.1676, 0.1676], ["B", "24e", 0.2722, 0, 0]], "relaxed_in": "r²SCAN", "starting_structure": "a calculated one from the Materials Project"}, "values": {"heat_of_solution_from_its_element_eV": null, "heat_of_solution_at_saturation_eV": null, "change_of_volume_Å3_per_solute_atom": null}, "ground_state": {"method": "r²SCAN", "program": "dft", "energy_above_hull_meV_per_atom": 40, "magnetic_order": "antiferromagnetic", "kind_of_order_is_decided_in_this_method": false}, "notes_on_the_results": {"notes": ["One atom of Cu took the place of one of Ca or Ni or B in an antiferromagnetic supercell of 232 atoms that repeats every 10.6 Å, and the atoms were relaxed in the fixed cell. Each of eight unlike sites was calculated.", "With the Cu on Ni3, which might be the cheapest site, the cell gave no energy. The calculation didn't finish. With the Cu on B, which might be the cheapest site, the cell gave no energy. The calculation didn't finish. So the numbers below are only as calculated, and none counts as a value.", "Its heat of solution on Ca is −0.21 eV, counted from fcc Cu (space group Fm-3m), so dissolving it gives off heat. By these energies the host lies above a mixture of other phases, and so can't grow in equilibrium. The conditions that those would set stand in for its growth, with a chemical potential, counted from the element at 0 K, of −0.64 eV for Ca. The heat would be −0.19 eV on Ca, 0.02 eV on Ni1, 0.14 eV on Ni3, 0.42 eV on Ni2, 0.43 eV on Ni2, 1.83 eV on B and 1.85 eV on B. None of the compounds of Cu that were calculated would form first in that growth, so the heat at saturation is the same. With little or no cost even then, it may dissolve far beyond the dilute limit, or form a compound that isn't listed. The host lies 40 meV per atom above its competing phases of other formulas, and is taken as level with them for the chemical potentials, which is a convention: setting them by the host and some of those phases could move a heat by many times that much.", "With the Cu on Ca, relaxing moves the nearest atoms: 16 Ni by 0.04 to 0.15 Å inwards. The Cu stays on the site, and as nearest neighbours has 16 Ni at 2.36 to 2.87 Å. By the cell's stress and the host's bulk modulus, each atom of Cu would shrink the crystal by 8.3 Å³, or 82% of a mean atom's volume. For the fixed cell's strain, 0.01 eV has been taken off its energy there. For a large misfit, larger cells changed the heats by up to 0.2 eV in our three tests, and may change them by more. The Cu has next to no moment.", "On Ca the Cu would change the volume by −8.6 Å³, and has 16 Ni at 2.37 to 2.87 Å. On Ni1 it would change the volume by +0.9 Å³, and has 12 Ni at 2.51 Å and 6 B at 2.87 Å. On Ni3 it would change the volume by +1.1 Å³, and has 2 B at 2.14 Å and 6 Ni at 2.45 to 2.55 Å. On Ni2 it would change the volume by +0.9 Å³, and has 3 B at 2.15 Å, 3 Ni at 2.37 Å and 1 Ca at 2.54 Å. On B it would change the volume by +12.1 Å³, and has 8 Ni at 2.24 to 2.30 Å.", "No site between the atoms was calculated. Each cell that gave an energy was relaxed again after the Cu had been pushed 0.3 Å off its place, so that no symmetry could hold it. That gained no more than 0.02 eV. A lower form may still have been missed. Zero-point motion and the entropy of vibrations are left out.", "The remaining notes are on the crystal's structure and ground state.", "The magnetic order is undecided, since the lowest states are too close to rank with confidence. DFT often gives a metal weak moments that the real one lacks, so this one's may not be real.", "In its magnetic order, a distortion shifts atoms by up to 0.02 Å, which is averaged out in the structure that is given."]}, "run_times": {"this_property": ["Choice of a supercell, 2 runs: 2 s each on 16 vCPUs (AMD EPYC).", "r²SCAN single point, 25 runs (spin-polarised): from 4.1 min (116 atoms, 128 k-points) to 25 min (232 atoms, 8 k-points) on 16 vCPUs, summing to 5.2 h.", "r²SCAN single point, 8 runs (232 atoms, 64 k-points, spin-polarised): 19 to 68 min each on 32 vCPUs (Intel Xeon), summing to 5.5 h.", "r²SCAN relaxation in a fixed cell, 20 runs (232 atoms, 8 k-points, spin-polarised): from 10 min to 47 min (both of those: 5 steps) on 16 vCPUs, summing to 6.2 h.", "r²SCAN relaxation in a fixed cell, 7 runs (232 atoms, 8 k-points, spin-polarised, 5 steps): 10 to 24 min each on 32 vCPUs, summing to 1.9 h.", "r²SCAN single point, out of memory, 3 runs (232 atoms, 64 k-points, spin-polarised): 26 to 43 s each on 16 vCPUs (AMD EPYC), summing to 1.8 min.", "Together these used 418 vCPU-hours.", "Its runs, timed or not, include those on the perfect crystal, but not any shared ones behind its elements' energies and its competing phases."]}}